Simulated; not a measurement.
{"title": "A matched pair for the selective deposition of TaN: Ta(NtBu)(NMe₂)₃, with no inhibitor, on Ru(0001) and on SiO₂", "precursor": "Ta(NtBu)(NMe₂)₃ [(tert-butylimido)tris(dimethylamido)tantalum]", "series": ["Selective deposition: Ta(NtBu)(NMe₂)₃ [(tert-butylimido)tris(dimethylamido)tantalum], with no inhibitor, on two surfaces. The first is each member in turn, and the second is amorphous SiO₂ with 4.1 OH per nm²", "Selective deposition: each precursor, with no inhibitor, on two surfaces. The first is bare Ru(0001), and the second is amorphous SiO₂ with 4.1 OH per nm²"], "method": "Plane-wave PAW DFT, on periodic slabs. Learned potentials quenched any glass and proposed the poses and paths, and r²SCAN+rVV10 refined the lowest, so it gives the structures, bond lengths and charges. The other functionals' energies are single points on those structures, with hybrids only where the slab has a gap. A lower pose or path may exist, and only a few sorts of first reaction were searched.", "known_errors": "Such calculations failed our test of whether they predict a measured selectivity. A kinetic rule, which we fixed beforehand, turned their energies into a call of growth on one surface, on the other, or with no selectivity. It was right for 22 of 50 published cases (44%), where always saying “no selectivity” is right for 25. Of the 25 selective cases it got 6 and had 3 backwards, and it called 9 of the other 25 selective. Where all the functionals agreed it was right for 19 of 38. On 24 further cases it got 11, as does that same guess. This tests the slabs, the energies and that rule together, and says nothing of any one energy's accuracy. The simpler comparisons of rates that are given here weren't tested themselves, and neither they nor the methods' agreement should be read as a forecast of whether or where a film grows. Each surface is one small, ideal patch, which is taken to stay as it is. A rate is that of the most reactive site that was found, however scarce, so a face with few such sites can seem as reactive as one with many. Steps, grain boundaries, dirt, later reactions, the precursor's decomposition in the gas and the growth of nuclei are left out, so a ratio of first steps' rates isn't a film's selectivity. This method's transition states missed our check against measurements: r²SCAN+rVV10 put 18 of 19, mostly of small molecules on silicon and metals, lower against the gas than experiments do, and was off by 0.38 eV on average (76% of their mean size, or 3.7 decades in a rate at 250 °C), and rev-vdW-DF2 by 0.30 eV (59%). A second check judged r²SCAN+rVV10's mean errors by pass marks that we fixed beforehand. Its measurements are mostly of small molecules, and its desorptions mostly of weakly bound ones, near 200 K. The 55 free-energy barriers to desorption from metals were 22% off, mostly too high, which passes, but is no better than guessing one value for all (rev-vdW-DF2 was 30% off, mostly too low, and misses). Without Au and Ag r²SCAN+rVV10's error is 32%, which would miss. The 31 on bare oxides and graphite were 18% off, which passes (rev-vdW-DF2 was 29% off, and misses). The 20 prefactors of desorption were 1.5 decades off, mostly too high, which only just passes, but is no better than guessing one value for all. The 16 free-energy barriers to a first reaction on metals were 26% off, mostly too low, which misses (rev-vdW-DF2 was 26% off, mostly too low, and misses). The 14 free-energy barriers to a layer's decomposition on metals were 51% off, mostly too high, which misses, and is no better than guessing one value for all (rev-vdW-DF2 was 50% off, and misses). The worst was four times too high, in a perfect layer that left its fragments no free site, and 3 more layers gave no value. The 10 chances that a precursor reacts at a collision were 4.2 decades off, too high in 8, which misses, and is no better than guessing one value for all (rev-vdW-DF2 was 4.0 decades off, too high in 8, and misses). About half of those references are our estimates from the dose that saturates a face, whereas the calculation is for its best site. The 12 chances that H₂ or CH₄ reacts at a collision with a metal were 1.6 decades off, too high in 12, which passes (rev-vdW-DF2 was 1.0 decades off, too high in 10, and passes). The 43 full layers' densities were 27% off, which misses. On metals the outcome was right for 42 of 43 molecules that react on heating, and 18 of 27 that leave whole, which misses. Another 5 of its slowest cases hadn't ended. No rate was checked for a precursor of Mo, Ru or Hf, on a native oxide, or for any precursor on a layer. The SiO₂ slab isn't in its lowest form. The values here count from the slab as it was prepared, unless they say otherwise.", "definitions": "Energies are electronic ones, in eV, with no zero-point term. A binding energy, a top and a reaction energy count from the surface and the molecule apart, and are negative where they lie lower. A reaction's top is its highest saddle, or what stands in for one, and its products may lie higher still. Its barrier is that top above the whole molecule's bound state, as it's given. No barrier was searched between that state and the gas or a path's start, so the desorption barrier is taken as the binding's size. A reaction's values are those of the site where its path was followed, and its product may lie lower at another. A table of the fastest reaction's rates takes each method's own fastest at each temperature. A star marks what is bound to the surface, and ·H a molecule or ligand that has taken up a hydrogen.", "rates": {"about": "Rates are by transition-state theory, from each named method's energies on r²SCAN+rVV10's structures, with a value for each temperature. The spread is the range of the methods' logarithms. rev-vdW-DF2 and optB88-vdW are close kin, so their agreement shows little. Gases are ideal, with their translation, rigid rotation, symmetry number and spin. Calculated vibrations are r²SCAN+rVV10's harmonic ones, of the whole molecule and of the surface's light atoms that it engages. A small imaginary one counts as real, and any under 50 cm⁻¹ is raised to that. Estimated vibrations come from a rule of ours, which turns a gas's rigid motions into soft vibrations and is fitted to calculated ones, so their prefactors are only typical ones. On 919 calculated states, most of them outside that fit, it misses the free energy's thermal part by 12% on average (about 13-fold in a rate at 280 °C), and by far more with bulky ligands, so it's shifted to match a like calculated state where there is one. Every site is taken to cover 0.2 nm², to match the calculated one, to ignore its neighbours and to trap each molecule that strikes it while it's empty. Desorption follows from that by detailed balance. “At once” marks a constant over kT/h, about 10¹³ s⁻¹, where this theory fails and no spread is given. A reaction's rate is how fast an unreacted site is converted for good, if that were its only reaction. A product can fall back until its by-product leaves, or until a further step uses it up, which is assumed to take a second. Only the time that a site spends unreacted is counted, so a rate can exceed that step's. A reaction with no barrier, whose product lies below the bound molecule, is taken straight from the gas, with no wait as that molecule, so its rate is an upper limit. An H atom that splits off an arriving molecule on a metal is assumed not to return. The rate includes the wait for a molecule, so it can't exceed the collisions, and methods that all reach that limit may still differ on the barrier. Tunnelling, other conformers and a weakly bound molecule's free gliding are left out, so the spread isn't the whole error. These are single steps on an ideal face, and not rates of growth.", "celsius": [150, 250, 350], "pressures_Pa": {"precursor": 10}}, "surfaces": {"Ru(0001)": {"is": "bare Ru(0001)", "work_function_eV": {"r²SCAN+rVV10": 5.15}}, "SiO₂": {"is": "amorphous SiO₂ with 4.1 OH per nm²", "note": "This is one patch of 1.5 nm² of one glass, whose sites differ from each other and from other patches'. It has strained small rings, and hollows about 5 Å deep.", "slab's_band_edges_from_the_vacuum_eV": {"r²SCAN+rVV10": {"highest_filled": -8.15, "lowest_empty": -1.93}, "HSE06-D3(BJ)": {"highest_filled": -9.09, "lowest_empty": -1.75}}}}, "precursor_on_the_clean_surfaces": {"Ru(0001)": {"cell": "1.01 nm², 64 atoms before the gas, 3×3 k-points and 510 eV", "doubts": ["Some of these results are doubtful; see the notes after them."], "whole_molecule": {"held_by": "4 bonds between its Ta and the face's Ru and 3 bonds between its N and the face's Ru", "shortest_distances_Å": {"its Ta to the face's Ru": 2.51, "its N to the face's Ru": 2.11}, "its_most_stretched_bond": "Ta–N, by 14%", "bader_charge_of_the_bound_molecule_e": -0.28, "binding_energy_eV": {"r²SCAN+rVV10": -4.02, "rev-vdW-DF2": -3.28, "optB88-vdW": -3.32, "spread": "0.74 eV (18%)"}, "vibrations": "calculated", "desorption": {"log10_prefactor_per_second_at_250_C": 23.7, "log10_rate_constant_per_second": {"r²SCAN+rVV10": [-24.5, -15.2, -9.0], "rev-vdW-DF2": [-15.7, -8.1, -3.1], "optB88-vdW": [-16.1, -8.5, -3.4], "spread": [8.8, 7.1, 5.9]}}}, "fastest_reaction_by_r²SCAN+rVV10_at_250_C": {"equation": "Ta(NtBu)(NMe₂)₃ → C₁₀H₂₆N₄Ta* + H*, by C–H scission", "doubts": ["Some of these results are doubtful; see the notes after them."], "sort": "scission of one of its C–H bonds", "lengths_at_its_top_Å": {"C–H, parting": 1.5}, "bader_charge_of_the_gas's_atoms_at_its_end_e": -0.69, "barrier_eV": {"r²SCAN+rVV10": 0.43, "rev-vdW-DF2": 0.5, "optB88-vdW": 0.66, "spread": "0.23 eV (53%)"}, "top_eV": {"r²SCAN+rVV10": -3.59, "rev-vdW-DF2": -2.78, "optB88-vdW": -2.67, "spread": "0.92 eV (26%)"}, "reaction_energy_eV": {"r²SCAN+rVV10": -4.68, "rev-vdW-DF2": -3.8, "optB88-vdW": -3.63, "spread": "1.05 eV (22%)"}, "vibrations": "calculated and estimated", "log10_prefactor_per_second_at_250_C": 12.7, "notes_on_the_results": {"doubts": ["On its path the molecule comes near its periodic image, so the values include that contact."]}}, "log10_rate_of_the_fastest_reaction_per_site_per_second": {"r²SCAN+rVV10": [4.1, 4.1, 4.0], "rev-vdW-DF2": [4.1, 4.1, 4.0], "optB88-vdW": [4.1, 4.1, 4.0], "spread": [0.0, 0.0, 0.0]}, "other_reactions": [{"equation": "Ta(NtBu)(NMe₂)₃ → Ta(NtBu)(NMe₂)₂* + NMe₂*", "doubts": ["Some of these results are doubtful; see the notes after them."], "r²SCAN+rVV10": {"top_eV": -3.64, "reaction_energy_eV": -4.38}, "notes_on_the_results": {"doubts": ["On its path the molecule comes near its periodic image, so the values include that contact."]}}, {"equation": "Ta(NtBu)(NMe₂)₃ → Ta(NMe₂)₃* + NtBu*", "doubts": ["Some of these results are doubtful; see the notes after them."], "r²SCAN+rVV10": {"top_eV": -3.22, "reaction_energy_eV": -3.85}, "notes_on_the_results": {"doubts": ["At 250 °C its product mostly falls back.", "On its path the molecule comes near its periodic image, so the values include that contact."]}}], "notes_on_the_results": {"doubts": ["The bound molecule comes within 2.7 Å of its periodic image, so its energy includes that contact."]}}, "SiO₂": {"cell": "1.45 nm², 101 atoms before the gas, 1×1 k-points and 540 eV", "whole_molecule": {"held_by": "1 hydrogen bond between its N and the face's H", "shortest_distances_Å": {"its N to the face's H": 1.63}, "its_most_stretched_bond": "Ta–N, by 3%", "bader_charge_of_the_bound_molecule_e": 0.14, "binding_energy_eV": {"r²SCAN+rVV10": -1.41, "rev-vdW-DF2": -1.31, "optB88-vdW": -1.71, "HSE06-D3(BJ)": -1.52, "ωB97M-V": -1.38, "spread": "0.40 eV (28%)"}, "vibrations": "calculated", "desorption": {"log10_prefactor_per_second_at_250_C": 20.2, "log10_rate_constant_per_second": {"r²SCAN+rVV10": [4.3, 7.4, 9.4], "rev-vdW-DF2": [5.4, 8.3, 10.2], "optB88-vdW": [0.7, 4.4, 6.9], "HSE06-D3(BJ)": [2.9, 6.3, 8.5], "ωB97M-V": [4.6, 7.6, 9.6], "spread": [4.7, 3.9, 3.3]}}}, "fastest_reaction_by_r²SCAN+rVV10_at_250_C": {"equation": "O–H* + Ta(NtBu)(NMe₂)₃ → O–Ta(NtBu)(NMe₂)₂* + HNMe₂", "doubts": ["Some of these results are doubtful; see the notes after them."], "sort": "exchange of its NMe₂ with the face's O–H", "lengths_at_its_top_Å": {"O–H, parting": 1.55, "H–N, forming": 1.07, "Ta–O, forming": 3.28}, "barrier_eV": {"r²SCAN+rVV10": 0.16, "rev-vdW-DF2": 0.11, "optB88-vdW": 0.12, "HSE06-D3(BJ)": 0.13, "ωB97M-V": 0.13, "spread": "0.05 eV (31%)"}, "top_eV": {"r²SCAN+rVV10": -1.24, "rev-vdW-DF2": -1.2, "optB88-vdW": -1.59, "HSE06-D3(BJ)": -1.39, "ωB97M-V": -1.25, "spread": "0.39 eV (31%)"}, "reaction_energy_with_the_by_product_in_the_gas_eV": {"r²SCAN+rVV10": -1.34, "rev-vdW-DF2": -1.25, "optB88-vdW": -1.52, "HSE06-D3(BJ)": -1.52, "ωB97M-V": -1.43, "spread": "0.27 eV (20%)"}, "the_same_with_the_product_settled_to_a_lower_form_which_the_rates_do_not_use_eV": {"r²SCAN+rVV10": -1.51, "rev-vdW-DF2": -1.41, "optB88-vdW": -1.68, "HSE06-D3(BJ)": -1.66, "ωB97M-V": -1.52, "spread": "0.27 eV (18%)"}, "desorption_barrier_of_the_by_product_eV": {"r²SCAN+rVV10": 0.79, "rev-vdW-DF2": 0.67, "optB88-vdW": 0.79, "HSE06-D3(BJ)": 0.67, "ωB97M-V": 0.8, "spread": "0.13 eV (16%)"}, "vibrations": "calculated", "log10_prefactor_per_second_at_250_C": 12.2, "notes_on_the_results": {"doubts": ["Another proposed path, which might be lower, came to nothing in DFT.", "Its saddle is very loose, or another motion's."]}}, "log10_rate_of_the_fastest_reaction_per_site_per_second": {"r²SCAN+rVV10": [4.1, 4.1, 4.0], "rev-vdW-DF2": [4.1, 4.1, 3.9], "optB88-vdW": [4.1, 4.1, 4.0], "HSE06-D3(BJ)": [4.1, 4.1, 4.0], "ωB97M-V": [4.1, 4.1, 4.0], "spread": [0.0, 0.0, 0.1]}, "other_reactions": [{"equation": "O–H* + Ta(NtBu)(NMe₂)₃ → O–Ta(NHtBu)(NMe₂)₃*", "r²SCAN+rVV10": {"reaction_energy_eV": -2.49}, "notes_on_the_results": {"doubts": ["No barrier was found."]}}]}}, "comparison": {"about": "These are calculated steps on ideal slabs, and no forecast of whether or where a film grows, even where the methods agree. A rule that we built on such steps called 22 of 50 published cases of selective deposition rightly (44%), where always saying “no selectivity” gets 25. What follows comes from the same states as the rates above. The precursor's uptake is how often an empty site gains it for at least a second. Where the bound molecule stays that long, every collision is assumed to count, less any that a calculated saddle before that state turns back. Otherwise it's the collisions times the chance of its likeliest reaction that leaves its central atom there. It has a range where a product can fall back or carry that atom off, or where the whole molecule, if it ignored its neighbours, would fill most sites but leaves within a second, as the further step that uses that state up takes a second or no time. Where r²SCAN+rVV10 has a by-product leave within that second, its calculated exit is the further step, and gives no range.", "log10_of_the_precursor's_uptake_on_Ru(0001)_over_that_on_SiO₂": {"r²SCAN+rVV10": [0.0, 0.0, 0.1], "rev-vdW-DF2": [0.0, 0.0, 0.1], "optB88-vdW": [0.0, 0.0, 0.0], "spread": [0.0, 0.0, 0.1]}, "at_250_C": "By r²SCAN+rVV10, on Ru(0001) the precursor binds by 4.0 eV and stays, and is assumed to be taken up at every collision, which is an upper limit, as any barrier on its way in is left out. On SiO₂ the precursor is taken up by reacting (O–H* + Ta(NtBu)(NMe₂)₃ → O–Ta(NtBu)(NMe₂)₂* + HNMe₂), at about 10^4 s⁻¹. Its calculated uptake is within tenfold on the two by all 3 methods. It's over 1 s⁻¹ on both by all 3 methods."}, "run_times": {"about": "Measured hours of all the calculations that this pair draws on, most of which other records share. A card is a GPU.", "programs": ["dft", "dft", "PET-MAD-S 1.6.0", "dft-python", "simple-dftd3 1.7"], "r²SCAN+rVV10": {"core_hours": 788.9}, "rev-vdW-DF2": {"core_hours": 51.23}, "optB88-vdW": {"core_hours": 28.2}, "HSE06-D3(BJ)": {"core_hours": 26.98}, "ωB97M-V": {"core_hours": 77.36, "card_hours": 0.01}, "searches, and other runs": {"core_hours": 200.3, "card_hours": 0.08}}}